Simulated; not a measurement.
{"formula": "Ge4TeSe3", "space_group": "R3m", "property": "spontaneous polarisation and its reversal", "method": {"name": "r²SCAN+rVV10, with a search for a non-polar structure from which the Berry phase could be followed, at 0 K", "program": "The DFT code, with our own scripts for that search", "known_error": "In our tests on eight crystals a second program repeated the reference's energy within about 4 meV per atom, but those references all had sound paths to their crystals, and lay less than 200 meV per atom above them."}, "notes": ["The reference was relaxed with its symmetry held, and is given with its own axes, origin and order of sites.", "The search went on to far references, which take a large shear, or a shift of over 1.2 Å for some atom or 0.56 Å as a root mean square.", "The values leave out spin–orbit coupling.", "The remaining notes are on the crystal's structure and ground state.", "The ground state's two gaps alone don't show whether spin–orbit coupling has inverted the bands.", "With spin–orbit coupling a gap in r²SCAN+rVV10 is usually too narrow, unless the bands are inverted, so it needn't be nearer the real one than the gap without."], "caution": "The crystal's structure or ground state is in some doubt; see the notes after the results.", "values": {"spontaneous_polarisation_μC_per_cm2": null, "switching_barrier_upper_bound_meV_per_atom": null, "polar_well_depth_upper_bound_meV_per_atom": 35.7, "ideal_switching_field_upper_bound_MV_per_cm": null, "reference_energy_above_the_crystal_meV_per_atom": 35.7, "reference_structure": {"space_group": "Pm-3m", "cell": {"a": 5.692}, "sites": [["Ge", "1a", 0, 0, 0], ["Ge", "3c", 0, 0.5, 0.5], ["Te", "1b", 0.5, 0.5, 0.5], ["Se", "3d", 0.5, 0, 0]]}}, "structure": {"cell": {"a": 7.955, "c": 10.702}, "sites": [["Ge", "3a", 0, 0, 0], ["Ge", "9b", 0.1599, 0.8401, 0.3338], ["Te", "3a", 0, 0, 0.5296], ["Se", "9b", 0.1672, 0.8328, 0.8763]], "relaxed_in": "r²SCAN+rVV10", "starting_structure": "an ordered model of a disordered alloy, made by putting other elements into a structure from the Materials Project or the Crystallography Open Database and relaxing it with the learned potential PET-OMat"}, "ground_state": {"method": "r²SCAN+rVV10", "program": "dft", "energy_above_hull_meV_per_atom": 65, "magnetic_order": "none"}, "notes_on_the_results": {"notes": ["No polarisation or barrier is given. The reference is a non-polar structure halfway to the reversed crystal, but it has no gap, or one under 0.15 eV, in r²SCAN+rVV10 (whose gaps are usually too narrow). Each atom is taken straight to a nearby place of its kind in the reversed copy, so routes on which a group turns far, and most on which layers slide, aren't tried.", "A far one, in space group P-1, lies 155 meV per atom above the crystal. It gives no polarisation, since it has no gap, or one under 0.15 eV, in r²SCAN+rVV10 (whose gaps are usually too narrow).", "The remaining notes are on the crystal's structure and ground state.", "In r²SCAN+rVV10, a gap as narrow as this crystal's is often half the real one, or less."]}, "run_times": {"this_property": ["r²SCAN+rVV10 relaxation, 2 runs (8 atoms): 5 s (5×5×5 k-mesh, 2 steps) and 9 s (108 k-points, 6 steps) on 4 vCPUs (AMD EPYC).", "r²SCAN+rVV10 relaxation, 5 runs (8 atoms): from 14 s (96 k-points, 20 steps) to 30 s (96 k-points, 17 steps) on 16 vCPUs, summing to 93 s.", "r²SCAN+rVV10 single point (8 atoms, 256 k-points): 7 s on 4 vCPUs (AMD EPYC).", "r²SCAN+rVV10 single point, 2 runs (8 atoms): 10 s (525 k-points) and 14 s (448 k-points) on 16 vCPUs (AMD EPYC).", "r²SCAN+rVV10 single point with band energies, 4 runs (8 atoms, 128 k-points): from 5 s (bands at 2 k-points) to 11 s (bands at 48 k-points) on 4 vCPUs (AMD EPYC), summing to 27 s.", "r²SCAN+rVV10 single point with band energies (8 atoms, 128 k-points, bands at 177 k-points): 9 s on 16 vCPUs (AMD EPYC).", "The learned potential PET-OMat, screening of polarisation-switching paths (8 atoms, 2 paths): 16 s on 4 vCPUs (AMD EPYC).", "Together these used 38 vCPU-minutes."]}}